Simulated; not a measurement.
{"formula": "NaYTiO4", "space_group": "Pbcm", "property": "surface energy and band edges", "of": {"face": "(2 1 1)", "termination": "Na2O, with 2 O at 0.36 Å beneath it as cut"}, "method": {"name": "r²SCAN on a slab, with HSE06 for the band edges that are marked so", "program": "dft", "known_error": "In our tests on ten faces, ionisation energies were on average 0.4 eV off in HSE06 and 0.8 in r²SCAN, and up to 1.1 and 1.7 too low (MgO), and seven faces' affinities 0.3 and 0.4 eV off on average, and up to 0.9 and 1.2; the surface energy is untested."}, "notes": ["The band edges are the crystal's own, and leave out the face's states in the gap.", "The slab is bare and stoichiometric. A learned potential (PET-OMat) chose its cut and starting positions, from which r²SCAN relaxed it, with its middle held. A reconstruction may have been missed.", "The remaining notes are on the crystal's structure and ground state.", "The gap in r²SCAN is typically 20 to 30% too narrow, by our tests."], "caution": "Some of these results are doubtful; see the notes after them.", "structure": {"cell": {"a": 12.363, "b": 5.375, "c": 5.243}, "sites": [["Na", "4d", 0.0865, 0.0033, 0.25], ["Y", "4d", 0.3937, 0.0248, 0.25], ["Ti", "4d", 0.2366, 0.5089, 0.25], ["O", "4c", 0.2566, 0.25, 0], ["O", "4c", 0.7113, 0.25, 0], ["O", "4d", 0.0969, 0.5482, 0.25], ["O", "4d", 0.4355, 0.4305, 0.25]], "relaxed_in": "r²SCAN", "starting_structure": "a calculated one from the Materials Project", "slab": {"atoms": 168, "thickness_A": 19.2, "surface_cell": {"a": 7.51, "b": 14.46, "gamma": 90.7}}}, "values": {"surface_energy_J_per_m2": 1.14, "ionisation_energy_eV": 6.26, "electron_affinity_eV": 3.3, "ionisation_energy_hse06_eV": 6.96, "electron_affinity_hse06_eV": 2.81, "gap_at_face_eV": 2.72, "filled_surface_states_above_valence_top_eV": 0.25, "tensile_surface_stress_averaged_over_directions_N_per_m": 1.4, "outer_atoms_move_out_from_slab_middle_A": {"Na": 0.09, "O": -0.01}}, "ground_state": {"method": "r²SCAN", "program": "dft", "energy_above_hull_meV_per_atom": 21, "magnetic_order": "none"}, "notes_on_the_results": {"notes": ["Relaxing forms new Ti–O bonds of 1.89 Å in place of severed ones.", "It moves O atoms by up to 2.4 Å, so the values are of a face that has rearranged, and may no longer end as it was cut.", "The cut breaks 12.9 Na–O (2.45 to 2.93 Å), 9.2 Y–O (2.24 to 2.68 Å) and 7.4 Ti–O (1.93 to 2.49 Å) bonds per nm², for the two new faces together.", "Another cut of this face gives 1.13 J/m²."]}, "run_times": {"this_property": ["The learned potential PET-OMat, first guess at the structure, which DFT may not use (28 atoms): 15 s on 4 vCPUs (AMD EPYC).", "The learned potential PET-OMat, screening and relaxations of candidate slabs, 4 runs: from 2.2 min (at most 128 atoms, 1 face) to 9.2 min (at most 128 atoms, 13 faces) on 16 vCPUs (AMD EPYC), summing to 18 min.", "r²SCAN relaxation in a fixed cell, 8 runs (cell with vacuum): from 13 s (28 atoms, 12 k-points, 5 steps) to 6.5 min (168 atoms, 6 k-points, 8 steps) on 16 vCPUs, summing to 14 min.", "r²SCAN single point, 5 runs (28 atoms): from 20 s (32 k-points) to 52 s (16 k-points, cell with vacuum) on 4 vCPUs (Intel Xeon), summing to 2.7 min.", "r²SCAN single point, 10 runs (cell with vacuum): from 21 s (56 atoms, 16 k-points) to 3.6 min (168 atoms, 6 k-points) on 16 vCPUs, summing to 11 min.", "r²SCAN single point with band energies, 4 runs (cell with vacuum): from 23 s (56 atoms, 16 k-points, bands at 28 k-points) to 8.5 min (168 atoms, 6 k-points, bands at 17 k-points) on 16 vCPUs, summing to 18 min.", "r²SCAN single point with band energies, 2 runs (28 atoms, bands at 1 k-point): 16 s (18 k-points) and 38 s (36 k-points) on 4 vCPUs (Intel Xeon).", "HSE06 single point, 5 runs: from 33 s (28 atoms, 36 k-points) to 2.4 min (84 atoms, 2 k-points, cell with vacuum) on 16 vCPUs, summing to 7.4 min.", "Together these used 19 vCPU-hours.", "These runs were for 4 cuts of its faces together."]}}